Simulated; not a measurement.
{"formula": "Cu4AuGa2", "space_group": "Immm", "property": "relaxed structure and formation energy", "method": {"name": "r²SCAN", "program": "dft", "known_error": "On alloys and other crystals with few anions or none in our tests, it missed measured formation enthalpies by 0.05 eV per atom and volumes by 1.5% on average. Its competing phases and elements may have used any of our builds. Put on one zero, their energies agreed within 0.13 meV per atom in nine of ten, but about one magnetic run in fifty ended in another state."}, "notes": ["A learned potential took the relaxation's first steps, and DFT finished it. No distortion of lower symmetry was looked for, except any that an order of spins or orbitals brings, so the crystal may be unstable against one.", "The values with spin–orbit coupling rest on a further run, with no atom moved. All the others leave it out.", "The hull is built from a list of measured and predicted phases of these elements, in the same method. Most of those were relaxed by a learned potential and then loosely by DFT, which in a few left the potential's cell as it was.", "In our tests the cohesive energies of 22 transition metals missed by 0.4 eV per atom on average, and a compound carries its elements' errors in proportion.", "The states at the Fermi level are averaged over about 0.1 eV.", "A label such as Cu1 counts that element's sites, in the structure's order.", "The formation energy is relative to fcc Cu, fcc Au and α-Ga.", "Our list of phases has no other structure of this formula, so none was compared."], "values": {"formation_energy_eV_per_atom": -0.086, "energy_above_hull_meV_per_atom": 40, "cohesive_energy_eV_per_atom": 3.61, "band_gap_eV": 0.0, "states_at_fermi_level_per_eV_per_atom": 0.31, "unenhanced_sommerfeld_coefficient_mJ_per_K2_per_mol_of_atoms": 0.73, "density_g_per_cm3": 10.21, "volume_Å3_per_atom": 13.73, "magnetic_order": "none", "formation_energy_with_spin_orbit_eV_per_atom": -0.09, "band_gap_with_spin_orbit_eV": 0.0, "states_at_fermi_level_with_spin_orbit_per_eV_per_atom": 0.31, "dimensions_of_bonding": 3, "is_polar": false, "nearest_neighbours_Å": {"Cu–Cu": 2.53, "Cu–Ga": 2.55, "Au–Ga": 2.69}, "neighbours": {"Cu1": "10 Cu at 2.53 to 2.84 Å and 2 Ga at 2.56 Å [anticuboctahedron]", "Cu2": "6 Cu (2 at 2.53, 2 at 2.58 and 2 at 2.84 Å), 4 Ga at 2.55 Å and 2 Au at 2.71 Å [anticuboctahedron]", "Au": "4 Ga at 2.69 Å, 4 Cu at 2.71 Å and 2 Au at 2.84 Å", "Ga": "6 Cu (4 at 2.55 and 2 at 2.56 Å), 2 Au at 2.69 Å and 2 Ga at 2.84 Å"}, "lowest_mixture_of_other_formulas": [{"formula": "Cu3Ga", "space_group": "P6_3/mmc", "share_of_atoms": 0.667, "formation_energy_eV_per_atom": -0.105, "structure_is_from": "the Materials Project"}, {"formula": "AuGa", "space_group": "Pnma", "share_of_atoms": 0.238, "formation_energy_eV_per_atom": -0.219, "structure_is_from": "the Materials Project"}, {"formula": "Cu3Au", "space_group": "Pm-3m", "share_of_atoms": 0.095, "formation_energy_eV_per_atom": -0.041, "structure_is_from": "the Materials Project"}], "energy_above_that_mixture_meV_per_atom": 40}, "structure": {"cell": {"a": 2.838, "b": 4.083, "c": 16.587}, "sites": [["Cu", "4i", 0, 0, 0.2656], ["Cu", "4j", 0.5, 0, 0.1392], ["Au", "2a", 0, 0, 0], ["Ga", "4j", 0.5, 0, 0.394]], "relaxed_in": "r²SCAN", "before_relaxation": {"source": "a calculated one from the Alexandria database", "space_group": "Immm", "cell": {"a": 2.998, "b": 4.062, "c": 16.579}, "sites": [["Cu", "4i", 0, 0, 0.2627], ["Cu", "4j", 0.5, 0, 0.1372], ["Au", "2a", 0, 0, 0], ["Ga", "4j", 0.5, 0, 0.3906]]}}, "notes_on_the_results": {"notes": ["No lower state came from starting with parallel spins."]}, "run_times": {"relaxation_and_ground_state": ["The learned potential PET-MAD, first guess at the structure, which DFT may not use (7 atoms): 14 s on 4 vCPUs (AMD EPYC).", "r²SCAN single point, 5 runs (7 atoms): from 9 s (96 k-points, spin-polarised) to 17 s (960 k-points) on 4 vCPUs (AMD EPYC), summing to 62 s.", "r²SCAN relaxation, 2 runs (7 atoms): 9 s (405 k-points, 5 steps) and 13 s (960 k-points, 6 steps) on 16 vCPUs (AMD EPYC).", "r²SCAN single point with band energies (7 atoms, 512 k-points, bands at 370 k-points): 11 s on 16 vCPUs (AMD EPYC).", "r²SCAN single point with density of states (7 atoms, 200 k-points, 1,600-point k-mesh for the density of states): 23 s on 4 vCPUs (AMD EPYC).", "r²SCAN+SOC single point with density of states (7 atoms, 200 k-points, 1,600-point k-mesh for the density of states): 27 s on 16 vCPUs (AMD EPYC).", "Together these used 23 vCPU-minutes."]}}